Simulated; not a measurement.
{"formula": "CaCr2O(PO4)2", "space_group": "Pnma", "property": "electric field gradients and quadrupole couplings", "method": {"name": "r²SCAN+U (U = 1 eV on Cr)", "program": "dft", "known_error": "In our tests on 74 crystals, none a known magnet or with a U, 83 quadrupole couplings lay typically 10% from the measured ones, but small ones can be far off, and in four salts with nearly degenerate d orbitals Fe's Mössbauer splittings were mostly 1.6 to 3 times too large."}, "notes": ["The gradients are for atoms at rest. Vzz is the tensor's principal value of largest size. A coupling is the size of eQVzz/h, for the isotope's tabulated quadrupole moment Q (Stone, IAEA, INDC(NDS)-0833, 2021). A site's number counts its element's sites in the structure's order.", "The gradients are those of the magnetic state, whose order, uneven filling of the orbitals or slight distortion can give a site a gradient or an asymmetry that the structure's symmetry forbids. Where it makes a site's atoms differ, the largest is given. An NQR line leaves out the hyperfine field of that order, which would split it.", "The remaining notes are on the crystal's structure and ground state.", "In our tests on oxides, the gap in r²SCAN with a U missed measured ones by 0.5 eV on average, and was about as often too wide as too narrow.", "r²SCAN+U can choose the wrong magnetic order, or give one to a crystal that really has none."], "caution": "Some of these results are doubtful; see the notes after them.", "structure": {"cell": {"a": 14.172, "b": 6.358, "c": 7.235}, "sites": [["Ca", "4c", 0.218, 0.25, 0.1098], ["Cr", "4a", 0, 0, 0], ["Cr", "4c", 0.1231, 0.25, 0.648], ["P", "4c", 0.3109, 0.25, 0.6103], ["P", "4c", 0.4324, 0.25, 0.135], ["O", "4c", 0.0058, 0.25, 0.5127], ["O", "4c", 0.0578, 0.25, 0.8763], ["O", "4c", 0.2375, 0.25, 0.4522], ["O", "4c", 0.2477, 0.25, 0.7845], ["O", "4c", 0.4813, 0.25, 0.3291], ["O", "8d", 0.1271, 0.5522, 0.1089], ["O", "8d", 0.1346, 0.5603, 0.6286]], "relaxed_in": "r²SCAN+U (U = 1 eV on Cr)", "starting_structure": "a calculated one from the Materials Project"}, "values": {"sites": {"Ca": {"Vzz_1e21_V_per_m2": 1.42, "asymmetry": 0.17, "isotope": "43Ca", "quadrupole_coupling_size_MHz": 1.4, "highest_NQR_line_MHz": 0.299}, "Cr1": {"Vzz_1e21_V_per_m2": 4.82, "asymmetry": 0.83, "isotope": "53Cr", "quadrupole_coupling_size_MHz": 17.5, "highest_NQR_line_MHz": 9.69}, "Cr2": {"Vzz_1e21_V_per_m2": 1.03, "asymmetry": 0.2, "isotope": "53Cr", "quadrupole_coupling_size_MHz": 3.73, "highest_NQR_line_MHz": 1.88}, "P1": {"Vzz_1e21_V_per_m2": -1.0, "asymmetry": 0.59}, "P2": {"Vzz_1e21_V_per_m2": -2.33, "asymmetry": 0.91}, "O1": {"Vzz_1e21_V_per_m2": 10.5, "asymmetry": 0.02, "Vzz_axis": "towards a neighbouring P", "isotope": "17O", "quadrupole_coupling_size_MHz": 6.48, "highest_NQR_line_MHz": 1.94}, "O2": {"Vzz_1e21_V_per_m2": -7.48, "asymmetry": 0.09, "Vzz_axis": "at 85° to its shortest bond (to Cr)", "isotope": "17O", "quadrupole_coupling_size_MHz": 4.63, "highest_NQR_line_MHz": 1.39}, "O3": {"Vzz_1e21_V_per_m2": 8.25, "asymmetry": 0.65, "Vzz_axis": "towards a neighbouring P", "isotope": "17O", "quadrupole_coupling_size_MHz": 5.1, "highest_NQR_line_MHz": 1.43}, "O4": {"Vzz_1e21_V_per_m2": 7.71, "asymmetry": 0.7, "Vzz_axis": "towards a neighbouring P", "isotope": "17O", "quadrupole_coupling_size_MHz": 4.77, "highest_NQR_line_MHz": 1.33}, "O5": {"Vzz_1e21_V_per_m2": -9.05, "asymmetry": 0.8, "Vzz_axis": "at 86° to its shortest bond (to P)", "isotope": "17O", "quadrupole_coupling_size_MHz": 5.6, "highest_NQR_line_MHz": 1.53}, "O6": {"Vzz_1e21_V_per_m2": 9.06, "asymmetry": 0.45, "Vzz_axis": "towards a neighbouring P", "isotope": "17O", "quadrupole_coupling_size_MHz": 5.61, "highest_NQR_line_MHz": 1.62}, "O7": {"Vzz_1e21_V_per_m2": 9.25, "asymmetry": 0.51, "Vzz_axis": "towards a neighbouring P", "isotope": "17O", "quadrupole_coupling_size_MHz": 5.73, "highest_NQR_line_MHz": 1.64}}}, "ground_state": {"method": "r²SCAN+U", "program": "dft", "energy_above_hull_meV_per_atom": 0, "magnetic_order": "ferromagnetic", "kind_of_order_is_decided_in_this_method": false}, "notes_on_the_results": {"notes": ["By Löwdin's projections, O1's p orbital along the axis of Vzz holds 1.55 electrons, and the two across it 1.79 each on average; O6's p orbital along the axis of Vzz holds 1.55 electrons, and the two across it 1.77 each on average; O7's p orbital along the axis of Vzz holds 1.55 electrons, and the two across it 1.78 each on average. These counts move charge from anions to cations, so they compare only between sites with like neighbours, and to about 0.03 electron. In our tests such counts followed large changes of a gradient, but not always those of about 10%.", "Where the asymmetry is near 1, Vzz's sign and axis say little.", "The remaining notes are on the crystal's structure and ground state.", "The magnetic order is undecided, since the lowest states are too close to rank with confidence."]}, "run_times": {"this_property": ["r²SCAN+U single point with electric field gradients (56 atoms, 64 k-points, spin-polarised): 88 s on 16 vCPUs (AMD EPYC).", "r²SCAN+U single point (56 atoms, 64 k-points, spin-polarised): 1.9 min on 16 vCPUs (AMD EPYC).", "Together these used 54 vCPU-minutes."]}}